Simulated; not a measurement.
{"formula": "BaMnS2", "space_group": "Pnma", "property": "altermagnetism and spin splitting", "method": {"name": "r²SCAN+rVV10", "program": "dft", "known_error": "Its classing of a given order agreed with a second analysis for all 137 antiferromagnets in our tests, so it is as sure as the calculated order and structure."}, "notes": ["The remaining notes are on the crystal's structure and ground state.", "Without a U, the gap in r²SCAN+rVV10 of a compound with moments on an open d shell can be several times too narrow.", "r²SCAN+rVV10 can choose the wrong magnetic order, or give one to a crystal that really has none."], "structure": {"cell": {"a": 6.96, "b": 4.102, "c": 13.968}, "sites": [["Ba", "4c", 0.2487, 0.25, 0.1261], ["Mn", "4c", 0.2506, 0.25, 0.8626], ["S", "4c", 0.001, 0.25, 0.7497], ["S", "4c", 0.2502, 0.25, 0.451]], "relaxed_in": "r²SCAN+rVV10", "starting_structure": "a calculated one from the Materials Project"}, "values": {"is_altermagnet": false, "largest_spin_moment_within_a_sphere_μB": 3.98, "best_other_order_less_best_altermagnet_meV_per_magnetic_atom": -65}, "ground_state": {"method": "r²SCAN+rVV10", "program": "dft", "energy_above_hull_meV_per_atom": 0, "magnetic_order": "antiferromagnetic"}, "notes_on_the_results": {"notes": ["In the calculated order, spins are opposed in all of the Mn–Mn pairs at 4.10 Å and in all at 4.69 Å. The real crystal's pattern can be another.", "It isn't an altermagnet, since a translation takes one spin's atoms to the other's, which makes the two spins' bands the same at every k-point. Of the orders that were searched, the best altermagnet lies 65 meV per Mn higher. That compares the best order of each sort on the structure and k-points of the search's rougher runs, and so leaves out what each gains by relaxing.", "The remaining notes are on the crystal's structure and ground state.", "The crystal's structure is within 0.1 Å of space group Cmcm."]}}